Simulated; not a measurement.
{"formula": "CaGe2S4", "space_group": "Pnma", "property": "band gap", "method": {"name": "HSE06, without phonons or spin–orbit coupling, but for the values that name the coupling", "program": "dft", "known_error": "In our tests on 150 semiconductors to which it gave 1 to 4 eV, HSE06 missed the measured gap by 0.3 eV on average, and was up to about 1 eV too narrow in ionic ones."}, "notes": ["HSE06's band edges were sought on its k-mesh, at points where the ground state's bands lie at or near their edges, and where its own levels pointed to a narrower gap. So a place that symmetry doesn't fix is usually taken from those bands, and is only rough.", "Coordinates of k are in the reciprocal axes of the conventional cell."], "structure": {"cell": {"a": 13.712, "b": 7.976, "c": 6.215}, "sites": [["Ca", "4c", 0.2297, 0.25, 0.4836], ["Ge", "4a", 0, 0, 0], ["Ge", "4c", 0.4136, 0.25, 0.9038], ["S", "4c", 0.0624, 0.25, 0.7423], ["S", "4c", 0.4119, 0.25, 0.2574], ["S", "8d", 0.1612, 0.5313, 0.2523]], "relaxed_in": "r²SCAN", "starting_structure": "a calculated one from the Alexandria database"}, "values": {"band_gap_eV": 2.21, "gap_type": "indirect", "valence_top_at": "Γ", "conduction_bottom_at": "near k = (0, 0, 0.3)", "least_direct_gap_eV": 2.5, "least_direct_gap_at": "near k = (0, 0, 0.23)", "band_gap_with_spin_orbit_eV": 2.21}, "ground_state": {"method": "r²SCAN", "program": "dft", "energy_above_hull_meV_per_atom": 59, "band_gap_eV": 1.66, "magnetic_order": "none"}, "notes_on_the_results": {"notes": ["Spin–orbit coupling doesn't change the gap in r²SCAN on this structure, and so is taken not to change HSE06's."]}, "run_times": {"this_property": ["HSE06 single point with band energies (28 atoms, 18 k-points, bands at 9 k-points): 30 s on 32 vCPUs (AMD EPYC).", "r²SCAN+SOC single point with band energies (28 atoms, 18 k-points, with a search for the band edges over many further k-points): 47 s on 16 vCPUs (AMD EPYC).", "Together these used 29 vCPU-minutes.", "Of these, the runs added for a study of the band edges with spin–orbit coupling (methods run: r²SCAN+SOC) used 13 vCPU-minutes.", "A calculation may also rest on runs that weren't added for it."]}}